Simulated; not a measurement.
{"formula": "Rb2Tl2PtO6", "space_group": "C2/m", "property": "relaxed structure and formation energy", "method": {"name": "r²SCAN", "program": "dft", "known_error": "On oxides and halides in our tests, it missed measured formation enthalpies by 0.07 eV per atom and volumes by 1% on average. Its competing phases and elements may have used any of our builds. Put on one zero, their energies agreed within 0.13 meV per atom in nine of ten, but about one magnetic run in fifty ended in another state."}, "notes": ["A learned potential took the relaxation's first steps, and DFT finished it. No distortion of lower symmetry was looked for, except any that an order of spins or orbitals brings, so the crystal may be unstable against one.", "The values with spin–orbit coupling rest on a further run, with no atom moved. All the others leave it out.", "The hull is built from a list of measured and predicted phases of these elements, in the same method. Most of those were relaxed by a learned potential and then loosely by DFT, which in a few left the potential's cell as it was.", "In our tests the cohesive energies of 22 transition metals missed by 0.4 eV per atom on average, and a compound carries its elements' errors in proportion.", "Without spin–orbit coupling, which lowers free atoms of Tl, Pb, Bi and Po, the cohesive energy is too high.", "A label such as O1 counts that element's sites, in the structure's order.", "The formation energy is relative to bcc Rb, hcp Tl, fcc Pt and O₂ molecules.", "Our list of phases has no other structure of this formula, so none was compared.", "In our tests on compounds of Rh, Ir, Pd, Pt or Au with oxygen or a halogen, the gap in r²SCAN was typically 30 to 50% narrower than HSE06's, which may itself be too wide."], "structure": {"cell": {"a": 5.859, "b": 9.963, "c": 6.724, "beta": 107.17}, "sites": [["Rb", "4g", 0, 0.1701, 0], ["Tl", "4h", 0, 0.3349, 0.5], ["Pt", "2c", 0, 0, 0.5], ["O", "4i", 0.2352, 0, 0.3332], ["O", "8j", 0.204, 0.1483, 0.6684]], "relaxed_in": "r²SCAN", "before_relaxation": {"source": "a guess, made by putting other elements into another crystal's structure, and relaxing or resizing it with learned potentials", "space_group": "C2/m", "cell": {"a": 5.854, "b": 9.94, "c": 6.762, "beta": 107.16}, "sites": [["Rb", "4g", 0, 0.1707, 0], ["Tl", "4h", 0, 0.3351, 0.5], ["Pt", "2c", 0, 0, 0.5], ["O", "4i", 0.2372, 0, 0.3326], ["O", "8j", 0.2054, 0.1499, 0.6694]]}}, "values": {"formation_energy_eV_per_atom": -1.078, "energy_above_hull_meV_per_atom": 0, "cohesive_energy_eV_per_atom": 3.66, "band_gap_eV": 1.48, "gap_is_direct": false, "least_direct_gap_eV": 1.75, "density_g_per_cm3": 7.71, "volume_Å3_per_atom": 17.05, "magnetic_order": "none", "formation_energy_with_spin_orbit_eV_per_atom": -1.07, "band_gap_with_spin_orbit_eV": 1.42, "least_direct_gap_with_spin_orbit_eV": 1.7, "dimensions_of_bonding": 3, "is_polar": false, "nearest_neighbours_Å": {"Pt–O": 2.02, "Tl–O": 2.31, "Rb–O": 2.82}, "neighbours": {"Rb": "6 O (2 at 2.82, 2 at 2.83 and 2 at 3.00 Å)", "Tl": "6 O (2 at 2.31, 2 at 2.32 and 2 at 2.34 Å) [TlO₆ octahedron, angles 72 to 102°]", "Pt": "6 O at 2.02 Å [PtO₆ octahedron, angles 86 to 94°]", "O1": "1 Pt at 2.02 Å, 2 Tl at 2.31 Å and 2 Rb at 2.82 Å", "O2": "1 Pt at 2.02 Å, 2 Tl at 2.32 and 2.34 Å and 2 Rb at 2.83 and 3.00 Å"}, "shortest_distances_of_other_pairs_Å": {"Tl–Tl": 3.29, "Rb–Rb": 3.33, "Tl–Pt": 3.34, "Rb–Tl": 3.74, "Rb–Pt": 3.76}, "lowest_mixture_of_other_formulas": [{"formula": "Rb3Tl3PtO8", "space_group": "R-3m", "share_of_atoms": 0.795, "formation_energy_eV_per_atom": -1.088, "structure_is_by_analogy": true}, {"formula": "Tl2Pt2O7", "space_group": "Fd-3m", "share_of_atoms": 0.125, "formation_energy_eV_per_atom": -0.852, "structure_is_from": "the Materials Project"}, {"formula": "Rb3Pt2O6", "space_group": "R-3", "share_of_atoms": 0.062, "formation_energy_eV_per_atom": -1.129, "structure_is_by_analogy": true}, {"formula": "Rb3Pt2O4", "space_group": "Cmcm", "share_of_atoms": 0.017, "formation_energy_eV_per_atom": -1.184, "structure_is_by_analogy": true}], "energy_above_that_mixture_meV_per_atom": -15}, "notes_on_the_results": {"notes": ["Through its 6 O, Tl shares edges with 3 Tl and 3 Pt. Through its 6 O, Pt shares edges with 6 Tl. That count leaves out Rb.", "The relaxed crystal is itself among the listed phases, one built by analogy with a form of K₂Tl₂PtO₆.", "No moments survive from a start with parallel spins.", "The band gap is indirect, from the zone-boundary point k = (0, 1, 0.5) to Γ. The least direct gap lies at Γ. Here k is in the reciprocal axes of the conventional cell."]}, "run_times": {"relaxation_and_ground_state": ["The learned potential PET-MAD, first guess at the structure, which DFT may not use (11 atoms): 12 s on 4 vCPUs (Intel Xeon).", "r²SCAN single point, 3 runs (11 atoms): from 8 s (48 k-points, spin-polarised) to 10 s (192 k-points) on 4 vCPUs (Intel Xeon), summing to 26 s.", "r²SCAN relaxation (11 atoms, 48 k-points, 5 steps): 10 s on 4 vCPUs (Intel Xeon).", "r²SCAN single point with band energies (11 atoms, 48 k-points, bands at 119 k-points): 7 s on 16 vCPUs (AMD EPYC).", "r²SCAN single point with band energies (11 atoms, 48 k-points, bands at 30 k-points): 9 s on 4 vCPUs (Intel Xeon).", "r²SCAN+SOC single point with band energies (11 atoms, 32 k-points, bands at 11 k-points): 6 s on 16 vCPUs (AMD EPYC).", "Together these used 7.3 vCPU-minutes."]}}